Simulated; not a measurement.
{"formula": "Ti2Fe2Rh2InGa", "space_group": "P-4m2", "property": "relaxed structure and formation energy", "method": {"name": "r²SCAN", "program": "dft", "known_error": "On magnetic metals in our tests, it missed measured formation enthalpies by 0.08 eV per atom and volumes by 2% on average. Its competing phases and elements may have used any of our builds. Put on one zero, their energies agreed within 0.13 meV per atom in nine of ten, but about one magnetic run in fifty ended in another state."}, "notes": ["A learned potential took the relaxation's first steps, and DFT finished it. No distortion of lower symmetry was looked for, except any that an order of spins or orbitals brings, so the crystal may be unstable against one.", "The hull is built from a list of measured and predicted phases of these elements, in the same method. Most of those were relaxed by a learned potential and then loosely by DFT, which in a few left the potential's cell as it was.", "In our tests the cohesive energies of 22 transition metals missed by 0.4 eV per atom on average, and a compound carries its elements' errors in proportion.", "The states at the Fermi level are averaged over about 0.1 eV.", "A label such as Ti1 counts that element's sites, in the structure's order.", "Our list of phases has no other structure of this formula, so none was compared.", "r²SCAN puts the magnetic metals Cr, Fe and Co too low in energy beside many of their compounds, so one that has been made can seem unstable, most of all where that element is among its competing phases. In our tests, the formation energies of CoSb, Co₂P, Zr₂Co, HfCo₂, FeGe, FeSi and Cr₃Si lay about 0.1 to 0.2 eV per atom above measured ones, but those of Pt's alloys with Cr or Fe (CrPt₃, FePt, FePt₃ and Fe₃Pt) lay about as far below.", "r²SCAN can give a metal moments that are too large, or that the real one lacks, and can choose the wrong order."], "structure": {"cell": {"a": 4.361, "c": 6.084}, "sites": [["Ti", "1a", 0, 0, 0], ["Ti", "1c", 0.5, 0.5, 0.5], ["Fe", "2g", 0, 0.5, 0.2613], ["Rh", "2g", 0, 0.5, 0.7321], ["In", "1b", 0.5, 0.5, 0], ["Ga", "1d", 0, 0, 0.5]], "relaxed_in": "r²SCAN", "before_relaxation": {"source": "a calculated one from the Open Quantum Materials Database", "space_group": "P-4m2", "cell": {"a": 4.293, "c": 6.112}, "sites": [["Ti", "1a", 0, 0, 0], ["Ti", "1c", 0.5, 0.5, 0.5], ["Fe", "2g", 0, 0.5, 0.2599], ["Rh", "2g", 0, 0.5, 0.7381], ["In", "1b", 0.5, 0.5, 0], ["Ga", "1d", 0, 0, 0.5]]}}, "values": {"formation_energy_eV_per_atom": -0.472, "energy_above_hull_meV_per_atom": 97, "cohesive_energy_eV_per_atom": 4.82, "band_gap_eV": 0.0, "states_at_fermi_level_per_eV_per_atom": 0.38, "unenhanced_sommerfeld_coefficient_mJ_per_K2_per_mol_of_atoms": 0.89, "density_g_per_cm3": 8.58, "volume_Å3_per_atom": 14.46, "magnetic_order": "antiferromagnetic", "kind_of_order_is_decided_in_this_method": true, "net_moment_μB_per_formula_unit": 0.0, "dimensions_of_bonding": 3, "is_polar": false, "nearest_neighbours_Å": {"Rh–Ga": 2.6, "Ti–Rh": 2.6, "Ti–Fe": 2.62, "Fe–In": 2.7}, "neighbours": {"Ti1": "4 Fe at 2.70 Å, 4 Rh at 2.72 Å, 2 Ga at 3.04 Å and 4 In at 3.08 Å", "Ti2": "4 Rh at 2.60 Å, 4 Fe at 2.62 Å, 2 In at 3.04 Å and 4 Ga at 3.08 Å", "Fe": "4 Ti (2 at 2.62 and 2 at 2.70 Å), 2 Ga at 2.62 Å, 2 In at 2.70 Å and 5 Rh (1 at 2.86 and 4 at 3.08 Å)", "Rh": "4 Ti (2 at 2.60 and 2 at 2.72 Å), 2 Ga at 2.60 Å, 2 In at 2.72 Å and 5 Fe (1 at 2.86 and 4 at 3.08 Å)", "In": "4 Fe at 2.70 Å, 4 Rh at 2.72 Å and 6 Ti (2 at 3.04 and 4 at 3.08 Å)", "Ga": "4 Rh at 2.60 Å, 4 Fe at 2.62 Å and 6 Ti (2 at 3.04 and 4 at 3.08 Å)"}, "lowest_mixture_of_other_formulas": [{"formula": "Rh2TiGa", "space_group": "I4/mmm", "share_of_atoms": 0.431, "formation_energy_eV_per_atom": -0.951, "structure_is_from": "OQMD"}, {"formula": "TiFe2", "space_group": "Fd-3m", "share_of_atoms": 0.297, "formation_energy_eV_per_atom": -0.218, "structure_is_by_analogy": true}, {"formula": "RhIn3", "space_group": "P4_2/mnm", "share_of_atoms": 0.138, "formation_energy_eV_per_atom": -0.392, "structure_is_from": "the Materials Project"}, {"formula": "Ti2Fe3Ga", "space_group": "P6_3/mmc", "share_of_atoms": 0.103, "formation_energy_eV_per_atom": -0.316, "structure_is_by_analogy": true}, {"formula": "Ti2In5", "space_group": "P4/mbm", "share_of_atoms": 0.03, "formation_energy_eV_per_atom": -0.251, "structure_is_from": "the Materials Project"}], "energy_above_that_mixture_meV_per_atom": 97}, "notes_on_the_results": {"notes": ["The formation energy is relative to ω-Ti (lower in r²SCAN than its usual form), ferromagnetic bcc Fe, fcc Rh, tetragonal In and α-Ga.", "The TiFe₂ in the mixture lies 7 meV per atom below a measured form, which is in space group P6_3/mmc (COD 1539904)."]}, "run_times": {"relaxation_and_ground_state": ["The learned potential PET-OMat, first guess at the structure, which DFT may not use (8 atoms): 10 s on 4 vCPUs (AMD EPYC).", "r²SCAN single point, 23 runs: from 5 s (8 atoms, 256 k-points, light settings) to 2.4 min (16 atoms, 128 k-points, spin-polarised, light settings) on 4 vCPUs, summing to 10 min.", "r²SCAN single point, 7 runs (spin-polarised): from 13 s (16 atoms, 128 k-points, light settings) to 93 s (16 atoms, 432 k-points) on 16 vCPUs, summing to 5.6 min.", "r²SCAN relaxation, 6 runs (spin-polarised): from 17 s (8 atoms, 360 k-points, 5 steps) to 2.6 min (16 atoms, 200 k-points, 9 steps) on 16 vCPUs, summing to 5.1 min.", "r²SCAN single point, 2 runs (8 atoms, 256 k-points, spin-polarised, light settings): 26 to 62 s each on 4 vCPUs.", "r²SCAN single point with band energies (8 atoms, 768 k-points, bands at 318 k-points, spin-polarised): 25 s on 16 vCPUs (AMD EPYC).", "Together these used 3.7 vCPU-hours."]}}